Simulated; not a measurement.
{"formula": "MgHfO3", "space_group": "Cmcm", "property": "refractive index and optical absorption", "method": {"name": "r²SCAN by independent particles, moved to HSE06's gap, without excitons, local fields, phonons or spin–orbit coupling", "program": "dft", "known_error": "In our tests on 54 crystals with direct gaps over 1.2 eV, it missed the refractive index measured below the gap by 3% on average, while Abbe numbers were about a quarter too high, and absorption near the edge was often only half the measured."}, "notes": ["The remaining notes are on the crystal's structure and ground state.", "The gap in r²SCAN is typically 20 to 30% too narrow, by our tests."], "caution": "The crystal's structure or ground state is in some doubt; see the notes after the results.", "values": {"refractive_index_at_long_wavelengths": 1.95, "electronic_permittivity": 3.81, "refractive_index_at_589_nm": 1.99, "refractive_index_at_589_nm_by_polarisation": {"along a": 2.01, "along b": 1.99, "along c": 1.96}, "birefringence_at_long_wavelengths": 0.041, "birefringence_at_589_nm": 0.048, "abbe_number": 40, "onset_of_direct_absorption_at_1_per_μm_eV": 4.99, "onset_above_band_gap_eV": 0.41, "onset_of_direct_absorption_at_10_per_μm_eV": 6.08, "direct_absorption_at_589_nm_per_μm": 0, "efficiency_of_an_ideal_solar_cell_0.5_μm_thick_by_direct_absorption_percent": 0.0}, "structure": {"cell": {"a": 7.812, "b": 7.741, "c": 7.769}, "sites": [["Mg", "4c", 0, 0.0193, 0.25], ["Mg", "4c", 0, 0.4533, 0.25], ["Hf", "8d", 0.25, 0.25, 0], ["O", "8e", 0.3366, 0, 0], ["O", "8f", 0, 0.1694, 0.569], ["O", "8g", 0.1671, 0.2296, 0.25]], "relaxed_in": "r²SCAN", "starting_structure": "a guess, made by putting other elements into another crystal's structure, and relaxing or resizing it with learned potentials"}, "ground_state": {"method": "r²SCAN", "program": "dft", "energy_above_hull_meV_per_atom": 201, "magnetic_order": "none"}, "notes_on_the_results": {"notes": ["Every transition is moved up by 0.85 eV, which makes the least direct gap 4.59 eV, as in HSE06. That is also its band gap.", "The transition across r²SCAN's least direct gap, at Γ, is weak: its Kane energy 2|p|²/m is 0.30 eV, as a mean over polarisations (0.00 along a, 0.00 along b and 0.90 along c). The first transition at that point whose mean Kane energy is 1 eV or more lies 0.35 eV higher.", "Direct absorption that is under 1 per μm, but can still matter in a thick piece, begins at the least direct gap of 4.59 eV.", "Some polarisation reaches 1 per μm at 4.95 eV, and at 5.11 eV all of them do, a spread of 0.15 eV. By axis, it is first reached at 4.96 eV along a, 5.11 eV along b and 5.03 eV along c.", "Up to 12 eV, the mean ε₂, smoothed by 0.1 eV, has a peak of 6.3 at 8.3 eV.", "The onsets share the error of HSE06's gap. In our tests on crystals other than halides to which it gave 4 to 6 eV, HSE06 missed 14 measured band gaps by 0.4 eV on average, nearly always too narrow, and 28 edges of absorption by as much, either way.", "The remaining notes are on the crystal's structure and ground state.", "Another structure of this formula, one from Alexandria in space group R3c, lies 169 meV per atom below the crystal."]}, "run_times": {"this_property": ["HSE06 single point (20 atoms, 32 k-points): 16 s on 16 vCPUs (AMD EPYC).", "r²SCAN single point with independent-particle optics (20 atoms, 72 k-points, 36-point k-mesh for the optics, 182 bands, k·p interpolation between the k-points): 96 s on 4 vCPUs (AMD EPYC).", "r²SCAN single point with independent-particle optics (20 atoms, 72 k-points, 1 k-point for the optics, 53 empty bands): 26 s on 4 vCPUs (AMD EPYC).", "Together these used 12 vCPU-minutes."]}}